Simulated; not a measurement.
{"series": "The resistivity of foreign atoms between the sites of LaSi2", "what_changes": "the foreign element", "about": "These values are gathered from the members' own records, and the series may have further members that aren't given here. A pair of members is compared in the methods that have both. The methods disagree on it if two put it in opposite orders, each by more than any stated margin, and it's otherwise too close to tell if one is within that margin. Signs are counted likewise. A percentage is null where the mean size is within the margin. Agreement between methods doesn't show that they're right.", "quantities": [{"quantity": "the added resistivity in the dilute limit, in µΩ·cm per at.%, as a mean over directions", "methods_and_checks": ["The cold residual resistivity of a lone relaxed defect, by plane-wave PAW DFT, with no spin–orbit coupling. This method passed its lab check on elemental metals. The main method differed from the measured residual resistivities of 67 solutes and vacancies, in 12 elemental metals, by 30% on average, where our limit for passing is 35%. The 6 vacancies were off by a factor of 1.6 on average (5 too high), and the 12 solutes in cobalt by a factor of 1.6 on average (11 too low). The worst was a magnetic solute, too low by a factor of 4.9 in r²SCAN, but within a quarter in three other functionals. The main method differed from 6 less certain values, among them Ru's only two, by a factor of 2.3 on average. We found no measurement for Rh, Ir or a compound."], "members": [{"member": "C", "r²SCAN": 24.0, "PBEsol": 21.6, "RPBE": 23.4, "LAK": 25.2}, {"member": "N", "note": "Another form lies within 0.04 eV, and may be the real one.", "r²SCAN": 17.8, "PBEsol": 16.8, "RPBE": 18.1, "LAK": 18.4}, {"member": "O", "r²SCAN": 13.7, "PBEsol": 13.1, "RPBE": 13.9, "LAK": 14.6}, {"member": "Cl", "r²SCAN": 21.9, "PBEsol": 20.6, "RPBE": 22.5, "LAK": 22.3}], "agreement": {"margin": 0.1, "all methods": {"on_each_member's_sign": {"agree": 4, "disagree": 0}, "on_each_pair's_order": {"agree": 6, "disagree": 0}}, "PBEsol against r²SCAN": {"on_each_member's_sign": {"agree": 4, "disagree": 0}, "on_each_pair's_order": {"agree": 6, "disagree": 0}, "mean_difference": -1.32, "mean_absolute_difference_as_percent_of_the_mean_size": 6.8, "mean_absolute_difference_in_changes_between_members_as_percent_of_their_mean_size": 16.3}, "RPBE against r²SCAN": {"on_each_member's_sign": {"agree": 4, "disagree": 0}, "on_each_pair's_order": {"agree": 6, "disagree": 0}, "mean_difference": 0.125, "mean_absolute_difference_as_percent_of_the_mean_size": 2.2, "mean_absolute_difference_in_changes_between_members_as_percent_of_their_mean_size": 10.6}, "LAK against r²SCAN": {"on_each_member's_sign": {"agree": 4, "disagree": 0}, "on_each_pair's_order": {"agree": 6, "disagree": 0}, "mean_difference": 0.775, "mean_absolute_difference_as_percent_of_the_mean_size": 4.0, "mean_absolute_difference_in_changes_between_members_as_percent_of_their_mean_size": 7.7}}}]}